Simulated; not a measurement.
{"formula": "BaAsSe3", "space_group": "P2_1/c", "property": "point defect", "of": {"defect": "interstitial H"}, "method": {"name": "r²SCAN+rVV10 supercell at one k-point, searched from several starting structures in PBEsol, corrected for its size, and set against HSE06's band edges", "program": "VASP 6.6.1, with our DFT code for the band edges and the permittivity, and pydefect 0.10.1 for the correction"}, "notes": ["Charges from +1 to −1 were calculated, in a supercell of 60 atoms whose images lie 10.9 Å apart. There, at one mean-value k-point, away from Γ, VASP relaxed 13 defect structures with PBEsol, and then, with r²SCAN+rVV10, the best at each charge that the defect held. A relaxation stops, often at its first step in the second functional, once it is predicted to gain under 4 meV more in the first or 8 meV in the second, and that gain is counted. One that runs out of steps may have up to 50 meV left. The size correction (after Kumagai and Oba) uses a static permittivity of 9.6 to 11.0 by axis.", "H₂ is taken as no richer than at 1000 K and 1 bar, and all else is at 0 K.", "Only its likeliest places were calculated, so a lower one may have been missed. Only the nearest neighbours are listed, so longer bonds may be left out. HSE06 often makes so wide a gap too narrow, by a few tenths of an eV or, in the widest, by over 2 eV, so levels may lie further from one edge or both than is given, and one just inside the true gap may be missed. The edges' error also passes into the formation energies of charged states, and of those with a shallow or localised carrier.", "The remaining notes are on the crystal's structure and ground state.", "The gap in r²SCAN+rVV10 is typically 20 to 30% too narrow, by our tests."], "structure": {"cell": {"a": 7.187, "b": 8.158, "c": 12.392, "beta": 124.15}, "sites": [["Ba", "4e", 0.207, 0.1025, 0.2495], ["As", "4e", 0.1257, 0.614, 0.067], ["Se", "4e", 0.1269, 0.1938, 0.9536], ["Se", "4e", 0.2936, 0.7083, 0.965], ["Se", "4e", 0.3602, 0.5047, 0.2722]], "relaxed_in": "r²SCAN+rVV10", "starting_structure": "a calculated one from the Alexandria database"}, "values": {"host_band_gap_eV": 2.42, "stable_charges": [1, -1], "transition_levels": [{"charges": "+1/-1", "above_valence_band_eV": 1.37, "below_conduction_band_eV": 1.04}], "formation_energy_with_fermi_level_at_valence_band_top_eV": {"+1": 0.17, "0": 1.65, "-1": 2.91}, "formation_energy_with_fermi_level_in_mid_gap_eV": 1.37, "growth_for_these_energies": {"favours_the_defect": "most", "chemical_potentials_from_elements_at_0_K_eV": {"H": -0.71}, "in_equilibrium_with": ["H₂ gas at 1000 K and 1 bar"]}, "capture_of_a_carrier": {"charge_before": -1, "captures": "hole", "zero_phonon_line_eV": 1.26, "relaxation_energy_eV": 0.61, "mean_phonon_energy_meV": null, "huang_rhys_factor": null, "classical_barrier_to_nonradiative_capture_eV": null, "emission_peak_if_radiative_eV": 0.65, "emission_width_at_300_K_eV": 0.42}}, "ground_state": {"method": "r²SCAN+rVV10", "program": "our DFT code", "energy_above_hull_meV_per_atom": 11, "magnetic_order": "none"}, "notes_on_the_results": {"notes": ["Aligned by the mean electrostatic potential, HSE06's valence-band top lies 0.28 eV below r²SCAN+rVV10's, and its conduction-band bottom 0.29 eV above r²SCAN+rVV10's, whose gap is 1.84 eV with the supercell's settings. Unless it is said below, a deep level stays put while those edges move, so its depth changes by that edge's shift.", "The level (+1/−1) takes more than one electron at once (negative U), and there the charge 0 lies 0.12 eV higher.", "At a charge of +1, it has 1 Se at 1.51 Å. At a charge of −1, it has 1 Se at 1.49 Å.", "At a charge of −1 the defect can capture a hole from the valence-band top, which frees 1.26 eV. The atoms then rearrange, by 12.9 amu^½ Å in mass-weighted distance, and give 0.61 eV to phonons, so the emission peaks at 0.65 eV. Of that relaxation, 0.06 eV is the correction for the cell's size, mostly for the ions' polarisation beyond it. The motion and its forces are only those within the cell. An atom moves by 1.5 Å or more, so that distance is too long if a like site lies nearer. By the forces that set off that motion, the phonons' mean energy is 12 meV, and so the Huang–Rhys factor is 49. That makes the band 0.21 eV wide at half its height in the cold, and 0.42 eV at 300 K. The two states' parabolas cross 0.17 eV up, which is the classical barrier to capture without light. Any error in HSE06's gap passes into these energies. This capture is at the level (0/−1), 1.26 eV above the valence-band top and 1.16 eV below the conduction-band bottom. That isn't among the levels above, since the state at a charge of 0 misses being stable by 0.12 eV where it comes nearest. In that state, with one unpaired electron and 71% of the atoms' spin on two Se and one As, it has 1 Se at 1.52 Å. One pair of parabolas doesn't describe so long a move, so the phonons' energy, the Huang–Rhys factor and the barrier can't be trusted. In our tests in GaN, this method's emission peaks were 0.15 to 0.9 eV too low.", "H is bonded at −1 as it is at +1, so it isn't a hydride there, and the two electrons are on the host."], "on_the_method": {"known_error": "This sort of defect wasn't checked systematically, but donors' levels deeper than 0.1 eV were 0.4 eV from measured ones on average, and anion vacancies' 0.6 eV; formation energies were 0.5 eV off for Schottky and Frenkel pairs, nearly all in halides, and a like calculation of neutral oxygen vacancies was 0.8 eV off."}}, "run_times": {"this_property": ["Our DFT code, r²SCAN single point (20 atoms, 24 k-points): 21 s on 4 vCPUs (AMD EPYC).", "Our DFT code, r²SCAN single point (20 atoms, 72 k-points): 15 s on 16 vCPUs (AMD EPYC).", "Our DFT code, r²SCAN single point with band energies, 4 runs (20 atoms): from 12 s (36 k-points, bands at 4 k-points) to 21 s (24 k-points, bands at 36 k-points) on 16 vCPUs (AMD EPYC), summing to 71 s.", "Our DFT code, HSE06 single point with band energies (20 atoms, 24 k-points, bands at 5 k-points): 5.6 min on 32 vCPUs (AMD EPYC).", "Our DFT code, r²SCAN DFPT Γ-point phonons, permittivity and Born charges with their ground state (20 atoms, 24 k-points, further k-points of its own for the field's response): 2.4 min on 16 vCPUs (AMD EPYC).", "pydefect, finite-size charge corrections, 14 runs: 2 to 3 s each on 4 vCPUs (AMD EPYC), summing to 30 s.", "Its runs, timed or not, include those on the perfect crystal, and any on an element, but not those behind its hull of competing phases."]}}